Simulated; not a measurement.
{"formula": "Y2NiCu3Ga4", "space_group": "P-4m2", "property": "Bader charges", "method": {"name": "r²SCAN, with Bader's analysis of the density", "program": "our DFT code", "known_error": "In our tests on over 100 crystals, our DFT code's and VASP's mean charges of an element differed by 0.01 e in the median, and by about 0.3 e at most, in perchlorates, where our DFT code's match a calculation with all the electrons."}, "notes": ["Sites are numbered by element in the order of the structure's list, and are given only where an element's atoms differ by 0.05 e or more.", "A Bader charge is not an oxidation state: in a salt it's usually smaller, and in an alloy it also counts how the atoms share the space.", "Our own script averages the atoms' charges, and gives any maximum of the density on a bond between two like atoms of a non-metal or metalloid to those atoms.", "Electrons between the atoms, as in an electride, count as an atom's unless the density has a maximum there."], "structure": {"cell": {"a": 4.075, "c": 9.992}, "sites": [["Y", "2g", 0, 0.5, 0.2448], ["Ni", "1a", 0, 0, 0], ["Cu", "1b", 0.5, 0.5, 0], ["Cu", "2g", 0, 0.5, 0.6369], ["Ga", "1c", 0.5, 0.5, 0.5], ["Ga", "1d", 0, 0, 0.5], ["Ga", "2g", 0, 0.5, 0.8752]], "relaxed_in": "r²SCAN", "starting_structure": "a calculated one from the Alexandria database"}, "values": {"mean_charges_e": {"Y": 1.74, "Ni": -0.58, "Cu": -0.64, "Ga": -0.24}, "charges_of_unlike_sites_e": {"Cu1": -0.45, "Cu2": -0.74, "Ga1": -0.16, "Ga2": -0.17, "Ga3": -0.32}, "mean_basin_volumes_Å3": {"Y": 15.7, "Ni": 15.9, "Cu": 16.5, "Ga": 17.3}}, "ground_state": {"method": "r²SCAN", "program": "our DFT code", "energy_above_hull_meV_per_atom": 25, "magnetic_order": "none"}, "run_times": {"this_property": ["Our DFT code, r²SCAN single point with Bader charges (10 atoms, 576 k-points): 61 s on 4 vCPUs (AMD EPYC)."]}}